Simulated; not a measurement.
{"formula": "Gd3WO6Cl3", "space_group": "P6_3/m", "property": "orbital make-up of the electronic states", "method": {"name": "r²SCAN, with Löwdin's projections of the states", "program": "our DFT code", "known_error": "In our tests on 61 crystals, our DFT code and VASP agreed within 0.05 eV on a centre and 1 point on a share nine times in ten, but another choice of orbitals often changes a share by 10 to 60% of itself, and typically moves a centre by 0.1 eV, or by 0.3 for an early metal's d and 0.7 for a metal's p."}, "notes": ["Our DFT code projects the states on free atoms' orbitals, made orthogonal by Löwdin's method, and our own script averages over energy, so counts and shares are approximate.", "A shell's centre is the mean energy of the middle 80% of its filled states, over all its element's atoms, and its marks are the means around their 10% and 90% points. Its count includes its share of the bonds, so a formally empty shell has one too.", "What a shell has below the lowest energy that is counted, as in the 2s bands of N, O and F, is left out, so its count can be short.", "r²SCAN puts Gd's filled 4f states about 3 eV too high, and its empty ones too low.", "Energies are from the valence-band top, and states are counted down to −12 eV. A shell may have gaps between its marks, so its centre is a mean and needn't be a level. Weight in a distant band can pull a mark far out, and the centre too.", "The shares of the highest filled and the lowest empty state are means over any states that are degenerate with them. Those within 0.3 eV can differ, since a flatter band nearby can outweigh that state.", "The rest of the states lies in shells that aren't named, such as most elements' outer s, or in no orbital, as between the atoms. Most metals' empty p shells aren't projected on, so their neighbours' counts and shares take in part of that weight.", "The d shell of Gd is wide enough to take in part of the neighbours' states, so its weight in the filled states can be too high.", "These states are calculated without spin–orbit coupling, which would split Gd 4f and W 5d.", "The remaining notes are on the crystal's structure and ground state.", "In a wide-gap oxide of Ti, V, Nb, Ta, Mo or W, the gap in r²SCAN is typically 0 to 15% below the measured edge of absorption, by our tests.", "r²SCAN can choose the wrong magnetic order, or give one to a crystal that really has none."], "caution": "The crystal's structure or ground state is in some doubt; see the notes after the results.", "values": {"filled_shells": {"Gd 5d": {"electrons_per_atom": 1.1, "centre_eV": -2.81, "lower_mark_eV": -4.9, "upper_mark_eV": -0.9}, "Gd 4f": {"electrons_per_atom": 7.1, "centre_eV": -2.96, "lower_mark_eV": -3.2, "upper_mark_eV": -2.5}, "W 5d": {"electrons_per_atom": 3.0, "centre_eV": -4.58, "lower_mark_eV": -5.1, "upper_mark_eV": -2.5}, "O 2p": {"electrons_per_atom": 4.8, "centre_eV": -2.44, "lower_mark_eV": -4.8, "upper_mark_eV": -0.6}, "Cl 3p": {"electrons_per_atom": 5.4, "centre_eV": -1.79, "lower_mark_eV": -3.6, "upper_mark_eV": -0.6}}, "shares_within_0.3_eV_of_the_valence_band_top_percent": {"O 2p": 78, "Cl 3p": 14, "Gd 4f": 4, "Gd 5d": 2, "the rest": 1}, "shares_within_0.3_eV_of_the_conduction_band_bottom_percent": {"W 5d": 64, "O 2p": 18, "Gd 5d": 8, "Gd 4f": 2, "Cl 3p": 1, "the rest": 7}, "shares_of_the_highest_filled_state_percent": {"O 2p": 88, "Gd 4f": 5, "Cl 3p": 5, "Gd 5d": 1, "the rest": 1}, "shares_of_the_lowest_empty_state_percent": {"W 5d": 66, "O 2p": 15, "Gd 5d": 6, "Cl 3p": 1, "the rest": 12}, "other_spins_edge_below_the_valence_band_top_eV": 0.13, "other_spins_edge_above_the_conduction_band_bottom_eV": 0.07, "top_and_bottom_have_opposite_spins": false}, "structure": {"cell": {"a": 9.151, "c": 5.276}, "sites": [["Gd", "6h", 0.4058, 0.0892, 0.25], ["W", "2c", "1/3", "2/3", 0.25], ["O", "12i", 0.1585, 0.5239, 0.0161], ["Cl", "6h", 0.0487, 0.8072, 0.25]], "relaxed_in": "r²SCAN", "starting_structure": "a calculated one from the Materials Project"}, "ground_state": {"method": "r²SCAN", "program": "our DFT code", "energy_above_hull_meV_per_atom": 0, "magnetic_order": "ferromagnetic", "kind_of_order_is_decided_in_this_method": false}, "notes_on_the_results": {"notes": ["The remaining notes are on the crystal's structure and ground state.", "The magnetic order is undecided, since the lowest states are too close to rank with confidence."]}, "run_times": {"this_property": ["Our DFT code, r²SCAN single point with density of states (26 atoms, 80 k-points, 539-point k-mesh for the density of states, spin-polarised): 2.0 min on 16 vCPUs (Intel Xeon)."]}}